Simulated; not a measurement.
{"formula": "SbS8Cl3", "space_group": "P-1", "property": "electric field gradients and quadrupole couplings", "method": {"name": "r²SCAN+rVV10", "program": "dft", "known_error": "In our tests on 74 crystals, 83 quadrupole couplings of various elements lay typically 10% from the measured ones, and within 25% four times in five, though small ones can be far off."}, "notes": ["The gradients are for atoms at rest. Vzz is the tensor's principal value of largest size. A coupling is the size of eQVzz/h, for the isotope's tabulated quadrupole moment Q (Stone, IAEA, INDC(NDS)-0833, 2021). A site's number counts its element's sites in the structure's order.", "Spin–orbit coupling is left out, which can move the gradients at and beside Sb. In our tests it moved some heavy elements' by next to nothing, and Bi's in Bi₂Se₃ by over half.", "The remaining notes are on the crystal's structure and ground state.", "In a crystal of molecules, the gap in r²SCAN+rVV10 was typically 35 to 45% narrower than by G₀W₀ in our tests."], "values": {"sites": {"Sb": {"Vzz_1e21_V_per_m2": -23.2, "asymmetry": 0.25, "isotope": "121Sb", "quadrupole_coupling_size_MHz": 305, "highest_NQR_line_MHz": 90.4}, "S1": {"Vzz_1e21_V_per_m2": -26.0, "asymmetry": 0.56, "isotope": "33S", "quadrupole_coupling_size_MHz": 43.7, "highest_NQR_line_MHz": 23.0}, "S2": {"Vzz_1e21_V_per_m2": -24.6, "asymmetry": 0.57, "isotope": "33S", "quadrupole_coupling_size_MHz": 41.2, "highest_NQR_line_MHz": 21.7}, "S3": {"Vzz_1e21_V_per_m2": -26.2, "asymmetry": 0.54, "isotope": "33S", "quadrupole_coupling_size_MHz": 44.0, "highest_NQR_line_MHz": 23.0}, "S4": {"Vzz_1e21_V_per_m2": -25.9, "asymmetry": 0.56, "isotope": "33S", "quadrupole_coupling_size_MHz": 43.5, "highest_NQR_line_MHz": 22.9}, "S5": {"Vzz_1e21_V_per_m2": -24.5, "asymmetry": 0.59, "isotope": "33S", "quadrupole_coupling_size_MHz": 41.0, "highest_NQR_line_MHz": 21.7}, "S6": {"Vzz_1e21_V_per_m2": -26.1, "asymmetry": 0.55, "isotope": "33S", "quadrupole_coupling_size_MHz": 43.8, "highest_NQR_line_MHz": 23.0}, "S7": {"Vzz_1e21_V_per_m2": -26.2, "asymmetry": 0.55, "isotope": "33S", "quadrupole_coupling_size_MHz": 44.0, "highest_NQR_line_MHz": 23.1}, "S8": {"Vzz_1e21_V_per_m2": -25.7, "asymmetry": 0.55, "isotope": "33S", "quadrupole_coupling_size_MHz": 43.1, "highest_NQR_line_MHz": 22.6}, "Cl1": {"Vzz_1e21_V_per_m2": 18.3, "asymmetry": 0.19, "Vzz_axis": "towards a neighbouring Sb", "isotope": "35Cl", "quadrupole_coupling_size_MHz": 36.1, "highest_NQR_line_MHz": 18.2}, "Cl2": {"Vzz_1e21_V_per_m2": 20.1, "asymmetry": 0.06, "Vzz_axis": "towards a neighbouring Sb", "isotope": "35Cl", "quadrupole_coupling_size_MHz": 39.7, "highest_NQR_line_MHz": 19.9}, "Cl3": {"Vzz_1e21_V_per_m2": 19.6, "asymmetry": 0.05, "Vzz_axis": "towards a neighbouring Sb", "isotope": "35Cl", "quadrupole_coupling_size_MHz": 38.7, "highest_NQR_line_MHz": 19.3}}}, "structure": {"cell": {"a": 8.052, "b": 8.544, "c": 10.568, "alpha": 93.63, "beta": 107.73, "gamma": 111.98}, "sites": [["Sb", "2i", 0.1892, 0.4234, 0.1551], ["S", "2i", 0.0641, 0.2632, 0.5079], ["S", "2i", 0.1186, 0.1788, 0.861], ["S", "2i", 0.1625, 0.9903, 0.1813], ["S", "2i", 0.1612, 0.7365, 0.6489], ["S", "2i", 0.2898, 0.2997, 0.4425], ["S", "2i", 0.2958, 0.0669, 0.3877], ["S", "2i", 0.2894, 0.0461, 0.9099], ["S", "2i", 0.3483, 0.9877, 0.7419], ["Cl", "2i", 0.2293, 0.6153, 0.9961], ["Cl", "2i", 0.2434, 0.6505, 0.3278], ["Cl", "2i", 0.4871, 0.5416, 0.7901]], "relaxed_in": "r²SCAN+rVV10", "starting_structure": "a calculated one from the Materials Project"}, "ground_state": {"method": "r²SCAN+rVV10", "program": "dft", "energy_above_hull_meV_per_atom": 0, "magnetic_order": "none"}, "notes_on_the_results": {"notes": ["By Löwdin's projections, Cl1's p orbital along the axis of Vzz holds 1.57 electrons, and the two across it 1.92 each on average; Cl2's p orbital along the axis of Vzz holds 1.55 electrons, and the two across it 1.93 each on average; Cl3's p orbital along the axis of Vzz holds 1.55 electrons, and the two across it 1.93 each on average. These counts move charge from anions to cations, so they compare only between sites with like neighbours, and to about 0.03 electron. In our tests such counts followed large changes of a gradient, but not always those of about 10%."]}, "run_times": {"this_property": ["r²SCAN+rVV10 single point with electric field gradients (24 atoms, 60 k-points): 16 s on 16 vCPUs (AMD EPYC).", "r²SCAN+rVV10 single point (24 atoms, 60 k-points): 22 s on 16 vCPUs (AMD EPYC).", "Together these used 10 vCPU-minutes."]}}